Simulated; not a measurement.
{"formula": "Y2TiPt3Si4", "space_group": "P-4m2", "property": "electric field gradients and quadrupole couplings", "method": {"name": "r²SCAN", "program": "dft", "known_error": "These runs use's own PAW data, which differ from the ground state's."}, "notes": ["The gradients are for atoms at rest. Vzz is the tensor's principal value of largest size. A coupling is the size of eQVzz/h, for the isotope's tabulated quadrupole moment Q (Stone, IAEA, INDC(NDS)-0833, 2021). A site's number counts its element's sites in the structure's order.", "Spin–orbit coupling is left out, which can move the gradients at and beside Pt. In our tests it moved some heavy elements' by next to nothing, and Bi's in Bi₂Se₃ by over half."], "caution": "Some of these results are doubtful; see the notes after them.", "values": {"sites": {"Y": {"Vzz_1e21_V_per_m2": 2.84, "asymmetry": 0.68}, "Ti": {"Vzz_1e21_V_per_m2": -0.41, "asymmetry": 0.0, "isotope": "49Ti", "quadrupole_coupling_size_MHz": 2.46, "highest_NQR_line_MHz": 0.527}, "Pt1": {"Vzz_1e21_V_per_m2": 16.6, "asymmetry": 0.0, "Vzz_axis": "along c"}, "Pt2": {"Vzz_1e21_V_per_m2": 6.5, "asymmetry": 0.12, "Vzz_axis": "at right angles to c"}, "Si1": {"Vzz_1e21_V_per_m2": -2.3, "asymmetry": 0.0}, "Si2": {"Vzz_1e21_V_per_m2": -2.62, "asymmetry": 0.0}, "Si3": {"Vzz_1e21_V_per_m2": -3.18, "asymmetry": 0.92}}}, "structure": {"cell": {"a": 4.099, "c": 10.387}, "sites": [["Y", "2g", 0, 0.5, 0.2557], ["Ti", "1a", 0, 0, 0], ["Pt", "1b", 0.5, 0.5, 0], ["Pt", "2g", 0, 0.5, 0.6228], ["Si", "1c", 0.5, 0.5, 0.5], ["Si", "1d", 0, 0, 0.5], ["Si", "2g", 0, 0.5, 0.8557]], "relaxed_in": "r²SCAN", "starting_structure": "a calculated one from the Alexandria database"}, "ground_state": {"method": "r²SCAN", "program": "dft", "energy_above_hull_meV_per_atom": 29, "magnetic_order": "none"}, "notes_on_the_results": {"notes": ["By Löwdin's projections in the DFT code, Pt1's d orbitals hold 8.92 electrons, and dxy + dx²−y² − (dxz + dyz)/2 − dz² is 0.00, with z along the axis of Vzz; Pt2's d orbitals hold 8.95 electrons, and dxy + dx²−y² − (dxz + dyz)/2 − dz² is +0.02, with z along the axis of Vzz. These counts move charge from anions to cations, so they compare only between sites with like neighbours, and to about 0.03 electron. A positive imbalance makes Vzz more positive, but uneven p orbitals, which aren't counted, often outweigh it.", "The gradient at Pt1 and Pt2 is what is left of large parts that cancel.", "At Y, Ti, Si1, Si2 and Si3, a coarser mesh of k-points may change the gradient by up to a quarter, or by 0.04 × 10²¹ V/m² where it is small.", "We haven't compared a gradient at Pt1 and Pt2 with measurement, so the known error doesn't cover it.", "Where the asymmetry is near 1, Vzz's sign and axis say little."]}, "run_times": {"this_property": ["r²SCAN single point with electric field gradients (10 atoms, 2,250 k-points): 3.0 min on 4 vCPUs (Intel Xeon).", "r²SCAN single point with electric field gradients on a coarser k-mesh as a check (10 atoms, 1,024 k-points): 66 s on 4 vCPUs (Intel Xeon).", "r²SCAN single point (10 atoms, 486 k-points): 30 s on 4 vCPUs (AMD EPYC).", "Together these used 19 vCPU-minutes."]}}